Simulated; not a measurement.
{"formula": "Zn2OS", "space_group": "I-42d", "property": "point defect", "of": {"defect": "Zn vacancy"}, "method": {"name": "HSE06 supercell at one k-point, with the atoms held where r²SCAN left them after a search in PBEsol, and corrected for its size", "program": "VASP 6.6.1, with our DFT code for the band gap and the permittivities, and pydefect 0.10.1 for the correction"}, "notes": ["Charges from +4 to −2 were calculated, in a supercell of 64 atoms whose images lie 9.9 Å apart. There, at one mean-value k-point, away from Γ, VASP relaxed 34 defect structures with PBEsol, and then, with r²SCAN, the best at each charge that the defect held. A relaxation stops, often at its first step in the second functional, once it is predicted to gain under 4 meV more in the first or 8 meV in the second, and that gain is counted. One that runs out of steps may have up to 50 meV left. The size correction (after Kumagai and Oba) uses a static permittivity of 9.4 to 9.7 by axis.", "At a charge of 0 or above, the vacancy's holes can bond the anions around it in many ways. So further starting structures brought those anions together, or moved one towards the empty site. The most promising new structures, if any, were also relaxed in r²SCAN, and count where it finds them clearly lower. A still lower one isn't ruled out.", "The remaining notes are on the crystal's structure and ground state.", "The gap of an oxide of Zn, Cd, In or tetravalent Sn in r²SCAN is often half the real one."], "caution": "Some of these results are doubtful; see the notes after them.", "structure": {"cell": {"a": 4.958, "c": 9.901}, "sites": [["Zn", "8d", 0.1943, 0.25, 0.125], ["O", "4a", 0, 0, 0], ["S", "4b", 0, 0, 0.5]], "relaxed_in": "r²SCAN", "starting_structure": "a calculated one from the Open Quantum Materials Database"}, "values": {"host_band_gap_eV": 2.56, "stable_charges": [4, 2, 0, -2], "transition_levels": [{"charges": "+4/+2", "above_valence_band_eV": 0.51, "below_conduction_band_eV": 2.05}, {"charges": "+2/0", "above_valence_band_eV": 0.83, "below_conduction_band_eV": 1.73}, {"charges": "0/-2", "above_valence_band_eV": 1.54, "below_conduction_band_eV": 1.02}]}, "ground_state": {"method": "r²SCAN", "program": "our DFT code", "energy_above_hull_meV_per_atom": 65, "magnetic_order": "none"}, "notes_on_the_results": {"notes": ["VASP then ran HSE06 on eight of the defect's structures and on the perfect cell, with the atoms held. Those are the states that were stable in r²SCAN or might become so, and the hybrid hasn't tested any other charge. The valence-band top is the perfect cell's highest level, moved by r²SCAN's step from its k-point to the true top, and the gap of 2.6 eV is HSE06's by our DFT code.", "As the Fermi level rises through the gap, the defect's charge goes from +4 to +2, then 0, then −2. (+4/+2) lies 0.51 eV above the valence-band top and 2.05 eV below the conduction-band bottom. It takes more than one electron at once (negative U), and there the charge +3 lies 0.59 eV higher. (+2/0) lies 0.83 eV above the valence-band top and 1.73 eV below the conduction-band bottom. It takes more than one electron at once (negative U), and there the charge +1 lies 0.84 eV higher. (0/−2) lies 1.54 eV above the valence-band top and 1.02 eV below the conduction-band bottom. It takes more than one electron at once (negative U), and there the charge −1 lies 0.30 eV higher.", "Counting from the valence-band top, the study from r²SCAN's energies, in the same gap, has (+4/+2) at 0.42 eV; (+2/0) at 0.73 eV; (0/−2) at 1.44 eV.", "At a charge of −2, its 2 nearest O (at first 2.00 Å away) move about 0.25 Å outwards, and its 2 nearest S (at first 2.32 Å away) move about 0.15 Å inwards. At a charge of 0, its 2 nearest O (at first 2.00 Å away) move about 0.25 Å outwards, and its 2 nearest S (at first 2.32 Å away) move about 0.5 Å inwards, and two S have formed a bond of 2.11 Å. At a charge of +2, one S atom nearby moves 1.8 Å towards the site, and then has 1 O at 1.67 Å and 1 S at 2.08 Å. At a charge of +4, one S atom nearby moves 2.2 Å, into the empty site, and then has 2 O at 1.54 Å and 1 S at 2.18 Å.", "At a charge of +4, HSE06 leaves a force of 0.9 eV/Å, net of any in the perfect cell, on an atom, so that state might gain up to some tenths of an eV by relaxing.", "At a charge of +4 it has in effect become S on Zn's site beside a vacancy of S. No barrier to that change was calculated, so a plain vacancy may persist, with other levels. Only the nearest neighbours are listed, so longer bonds may be left out.", "HSE06 often makes so wide a gap too narrow, by a few tenths of an eV or, in the widest, by over 2 eV, so levels may lie further from one edge or both than is given, and one just inside the true gap may be missed."], "on_the_method": {"known_error": "This sort of defect wasn't checked systematically, but donors' levels deeper than 0.1 eV were 0.3 eV from measured ones on average, and anion vacancies' 0.5 eV."}}, "run_times": {"this_property": ["Our DFT code, r²SCAN single point (8 atoms, 75 k-points): 6 s on 4 vCPUs (Intel Xeon).", "Our DFT code, HSE06 single point with band energies (8 atoms, 75 k-points, bands at 1 k-point): 17 s on 16 vCPUs (AMD EPYC).", "Our DFT code, r²SCAN single point with band energies (8 atoms, 147 k-points, bands at 4 k-points): 8 s on 4 vCPUs (AMD EPYC).", "Our DFT code, r²SCAN DFPT Γ-point phonons, permittivity and Born charges with their ground state (8 atoms, 128 k-points, 432-point k-mesh for the density and further k-points of its own for the field's response): 28 s on 16 vCPUs (AMD EPYC).", "pydefect, finite-size charge corrections, 44 runs: 2 to 5 s each on 4 vCPUs, summing to 1.8 min.", "Its runs, timed or not, include those on the perfect crystal, and the semilocal search for the defect's structures."]}}